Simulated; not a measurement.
{"formula": "Ge2SeS", "space_group": "P2_1/m", "property": "point defect", "of": {"defect": "Se on Ge's site", "site": ["Ge", "2e", 0.1103, 0.25, 0.3669]}, "method": {"name": "r²SCAN+rVV10 supercell at one k-point, searched from several starting structures in PBEsol, corrected for its size, and set against HSE06's band edges", "program": "VASP 6.6.1, with our DFT code for the band edges and the permittivity, and pydefect 0.10.1 for the correction", "known_error": "This sort of defect wasn't checked systematically, but donors' levels deeper than 0.1 eV were 0.4 eV from measured ones on average, and anion vacancies' 0.6 eV; formation energies were 0.5 eV off for Schottky and Frenkel pairs, nearly all in halides, and a like calculation of neutral oxygen vacancies was 0.8 eV off."}, "notes": ["Charges from +2 to −4 were calculated, in a supercell of 48 atoms whose images lie 9.7 Å apart. There, at one mean-value k-point, away from Γ, VASP relaxed 26 defect structures with PBEsol, and then, with r²SCAN+rVV10, the best at each charge that the defect held. A relaxation stops, often at its first step in the second functional, once it is predicted to gain under 4 meV more in the first or 8 meV in the second, and that gain is counted. One that runs out of steps may have up to 50 meV left. The size correction (after Kumagai and Oba) uses a static permittivity of 17 to 22 by axis. Of two sites it is on the one that is lowest at a charge of +2, by 0.06 eV in PBEsol. Its other charges were started only there, and on another site its levels may differ.", "Only the nearest neighbours are listed, so longer bonds may be left out.", "The remaining notes are on the crystal's structure and ground state.", "The gap in r²SCAN+rVV10 is typically 20 to 30% too narrow, by our tests."], "caution": "Some of these results are doubtful; see the notes after them.", "values": {"stable_charges": null, "transition_levels": null, "formation_energy_with_fermi_level_at_valence_band_top_eV": null, "formation_energy_with_fermi_level_in_mid_gap_eV": null}, "structure": {"cell": {"a": 4.499, "b": 3.708, "c": 10.725, "beta": 90.54}, "sites": [["Ge", "2e", 0.1103, 0.25, 0.3669], ["Ge", "2e", 0.3631, 0.25, 0.8847], ["Se", "2e", 0.5082, 0.25, 0.6536], ["S", "2e", 0.9856, 0.25, 0.1462]], "relaxed_in": "r²SCAN+rVV10", "starting_structure": "an ordered model of a disordered alloy, made by putting other elements into a structure from the Materials Project or the Crystallography Open Database and relaxing it with the learned potential PET-OMat"}, "ground_state": {"method": "r²SCAN+rVV10", "program": "our DFT code", "energy_above_hull_meV_per_atom": 30, "magnetic_order": "none"}, "notes_on_the_results": {"notes": ["The band edges are HSE06's, by our DFT code, 1.5 eV apart. Aligned by the mean electrostatic potential, HSE06's valence-band top lies 0.16 eV below r²SCAN+rVV10's, and its conduction-band bottom 0.19 eV above r²SCAN+rVV10's, whose gap is 1.20 eV with the supercell's settings. Unless it is said below, a deep level stays put while those edges move, so its depth changes by that edge's shift.", "The defect's levels aren't settled, since at a charge of −2, −3 and −4 the whole cell rearranged. Started from the same rearrangement, the perfect supercell gains nothing that matters in PBEsol, so the rearrangement is the defect's own, and reaches too far for this cell.", "The study goes on without counting those runs of the defect, so none of the numbers below is settled. That leaves no calculated state at a charge of −3 and −4, though one there may be stable. It may lie far lower, so any formation energy below may be far too high, and any charge beyond those that were calculated is a guess. As the Fermi level rises through the gap, the defect's charge goes from 0 to −1, then −2. (0/−1) lies 0.62 eV above the valence-band top and 0.93 eV below the conduction-band bottom. (−1/−2) lies 1.18 eV above the valence-band top and 0.36 eV below the conduction-band bottom.", "At a charge of 0, it has 1 S at 2.28 Å and 2 Se at 2.41 to 2.86 Å, where Ge had 1 S at 2.43 Å and 2 Se at 2.54 Å, and lies 1.1 Å off the site, and one S atom has moved 0.7 Å away from the defect's site. At a charge of −1, with one unpaired electron and 59% of the atoms' spin on three Se, it has 1 S at 2.21 Å, where Ge had 1 S at 2.43 Å and 2 Se at 2.54 Å, and lies 1.4 Å off the site, and one S atom has moved 0.9 Å away from the defect's site. At a charge of −2, it has 1 S at 2.23 Å, where Ge had 1 S at 2.43 Å and 2 Se at 2.54 Å, and lies 0.7 Å off the site.", "Formation energy, not settled: 1.88 eV with the Fermi level in mid-gap (2.03 eV at the valence-band top and 0.74 eV at the conduction-band bottom), under the conditions of growth that favour the defect most, with chemical potentials, counted from the elements at 0 K, of −0.48 eV for Se and 0.00 eV for Ge, in equilibrium with solid GeS₂ from the Materials Project and solid GeSe from Alexandria. These energies put the crystal 30 meV per atom above its competing phases of other formulas, so it is taken as level with them, which narrows the chemical potentials' range or fixes them.", "At a charge of 0 the defect can capture an electron from the conduction-band bottom, which frees 0.93 eV. Its luminescence isn't settled, since its levels aren't, so these numbers are only for information. The atoms then move, by 10.0 amu^½ Å in mass-weighted distance, and give 0.88 eV to phonons, so the emission peaks at 0.05 eV. Of that relaxation, 0.06 eV is the correction for the cell's size, mostly for the ions' polarisation beyond it. The motion and its forces are only those within the cell. By the forces that set off that motion, the phonons' mean energy is 15 meV, and so the Huang–Rhys factor is 57. That makes the band 0.27 eV wide at half its height in the cold, and 0.51 eV at 300 K. The two states' parabolas cross 0.00 eV up, which is the classical barrier to capture without light. Any error in HSE06's gap passes into these energies.", "At a charge of +2, 0, −2, −3 and −4 at least one starting structure didn't settle, or rearranged the whole cell, and is left out.", "These further numbers aren't settled. States at a charge of −2, −3 and −4 aren't counted, since the whole cell rearranged. If they are counted, then by r²SCAN+rVV10's own states, at +2, +1, 0, −1, −2, −3 and −4, (0/−2) lies 0.51 eV above the valence-band top, (−2/−4) lies 0.15 eV below the conduction-band bottom and the uncounted state at a charge of −3 misses being stable by 0.38 eV. The formation energy in mid-gap is then 1.51 eV, under the conditions of growth that favour the defect most."]}, "run_times": {"this_property": ["Our DFT code, r²SCAN single point, 2 runs (8 atoms): 7 s (60 k-points) and 12 s (200 k-points) on 4 vCPUs (AMD EPYC).", "Our DFT code, r²SCAN single point with band energies, 3 runs (8 atoms): from 6 s (60 k-points, bands at 24 k-points) to 16 s (60 k-points, bands at 110 k-points) on 4 vCPUs (AMD EPYC), summing to 33 s.", "Our DFT code, HSE06 single point with band energies (8 atoms, 96 k-points, bands at 4 k-points): 1.8 min on 16 vCPUs (AMD EPYC).", "Our DFT code, r²SCAN DFPT Γ-point phonons, permittivity and Born charges with their ground state (8 atoms, 120 k-points, 360-point k-mesh for the density and further k-points of its own for the field's response): 2.0 min on 16 vCPUs (AMD EPYC).", "pydefect, finite-size charge corrections, 39 runs: 2 to 4 s each on 4 vCPUs, summing to 91 s.", "Its runs, timed or not, include those on the perfect crystal, and any on an element, but not those behind its hull of competing phases."]}}